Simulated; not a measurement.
{"formula": "BaV4O9", "space_group": "P2/c", "property": "pair of antisites", "of": {"defect": "Ba and V on each other's sites", "charge": 0}, "method": {"name": "r²SCAN+U (U = 1 eV on V) supercell, relaxed in a fixed cell", "program": "dft", "known_error": "It wasn't checked against measurement; in our tests larger cells changed it by up to 0.52 eV, and may change it by more where the two atoms aren't neighbours or leave their sites."}, "notes": ["Only the neutral defect was calculated, though in a crystal with a gap a charged one may cost less.", "An element's sites are numbered in the order in which the structure lists them.", "The remaining notes are on the crystal's structure and ground state.", "r²SCAN+U can choose the wrong magnetic order, or give one to a crystal that really has none.", "A U can give moments to a compound with one d electron that really has none, as it does the metal SrVO₃, and VO₂, whose ions really pair."], "caution": "The crystal's structure or ground state is in some doubt; see the notes after the results.", "structure": {"cell": {"a": 7.77, "b": 4.975, "c": 9.344, "beta": 111.35}, "sites": [["Ba", "2e", 0, 0.1721, 0.25], ["V", "4g", 0.3082, 0.2621, 0.6537], ["V", "4g", 0.4315, 0.2489, 0.0495], ["O", "2f", 0.5, 0.4522, 0.25], ["O", "4g", 0.1091, 0.3614, 0.6531], ["O", "4g", 0.2375, 0.0854, 0.0571], ["O", "4g", 0.3321, 0.407, 0.4664], ["O", "4g", 0.418, 0.0805, 0.8545]], "relaxed_in": "r²SCAN+U (U = 1 eV on V)", "starting_structure": "a measured one from the Crystallography Open Database"}, "values": {"energy_to_exchange_two_nearby_atoms_eV": null}, "ground_state": {"method": "r²SCAN+U", "program": "dft", "energy_above_hull_meV_per_atom": 7, "magnetic_order": "antiferromagnetic"}, "notes_on_the_results": {"notes": ["Its energy isn't settled. It changes the moments of atoms over 5.1 Å away by up to 0.7 μB, so the supercell has left the crystal's magnetic state. It changes how the orbitals are filled over 5.1 Å away, so the supercell has left the crystal's state. In a supercell of 112 atoms that repeats every 9.7 Å, the calculation gave 2.11 eV for the exchange of Ba–V1 (4.00 Å). A lone swap's energy in this crystal may be very different, so nothing here counts as a value. A learned potential (PET-OMat) gave DFT its first guess.", "The remaining notes are on the crystal's structure and ground state.", "Learned potentials relaxed some other structures of this formula and put them higher, and DFT didn't calculate them, so one may still be lower."]}, "run_times": {"this_property": ["The learned potential PET-OMat, relaxations of a supercell with an antisite pair (112 atoms, 7 defect positions): 4.5 min on 16 vCPUs (AMD EPYC).", "r²SCAN+U relaxation in a fixed cell, 6 runs (112 atoms, 4 k-points, spin-polarised): from 2.2 min (7 steps) to 5.0 min (10 steps) on 16 vCPUs (AMD EPYC), summing to 19 min.", "r²SCAN+U single point, 7 runs (spin-polarised): from 17 s (56 atoms, 8 k-points) to 2.6 min (112 atoms, 12 k-points) on 16 vCPUs (AMD EPYC), summing to 8.2 min.", "Together these used 8.4 vCPU-hours.", "Its runs, timed or not, include those on the perfect crystal."]}}